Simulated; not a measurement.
{"formula": "RhIn", "space_group": "Pm-3m", "property": "core-level shift in X-ray photoemission", "of": {"line": "In 3d", "reference": "indium, in space group 139"}, "method": {"name": "r²SCAN without spin–orbit coupling, with a core electron lifted to the Fermi level on one atom in a supercell of 32 atoms, and the valence electrons relaxed (ΔSCF). Our own script subtracts the reference crystal's result", "program": "VASP 6.6.1", "known_error": "In our tests on 43 lines of metals it missed the measured shifts by 0.3 eV on average, and Pd's and Pt's in intermetallics were about 0.6 too high."}, "notes": ["A positive shift is a higher binding energy than the reference's. The initial-state part is from the level's depth in the ground state, and the screening part is positive where the hole is screened less well than in the reference. Satellites, vibrations and surfaces are left out.", "The level's depth is from the crystal's own cell, and the screening part from two runs of the supercell with the same settings, with the hole and without. There the hole's atom is a species of its own, and the others may have softer PAW files.", "The reference was calculated at its measured structure."], "values": {"binding_energy_from_the_fermi_level_eV": 444.05, "binding_energy_shift_eV": 0.15, "initial_state_part_eV": -0.07, "screening_part_eV": 0.22, "counted_from": "the Fermi level", "reference_counted_from": "the Fermi level"}, "structure": {"cell": {"a": 3.204}, "sites": [["Rh", "1a", 0, 0, 0], ["In", "1b", 0.5, 0.5, 0.5]], "relaxed_in": "r²SCAN", "starting_structure": "a measured one from the Crystallography Open Database"}, "ground_state": {"method": "r²SCAN", "program": "our DFT code", "energy_above_hull_meV_per_atom": 0, "magnetic_order": "none"}, "run_times": {"this_property": ["VASP, r²SCAN ground state with its core levels, 2 runs: 17 s (2 atoms, 6,912 k-points) and 42 s (1 atom, 20×20×20 k-mesh) on 16 vCPUs (AMD EPYC).", "VASP, r²SCAN ΔSCF core-level binding energy from a ground state and a core-hole run, 2 runs: 2.0 min (32 atoms, 4×4×4 k-mesh) and 4.8 min (27 atoms, 75 k-points) on 16 vCPUs (AMD EPYC).", "Together these used 2.1 vCPU-hours.", "Its runs, timed or not, include those on its reference."]}}